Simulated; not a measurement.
{"formula": "K3Co2Cl2F5", "space_group": "Imm2", "property": "altermagnetism and spin splitting", "method": {"name": "r²SCAN+U (U = 2.3 eV on Co)", "program": "dft", "known_error": "Its classing of a given order agreed with a second analysis for all 137 antiferromagnets in our tests, so it is as sure as the calculated order and structure."}, "notes": ["The remaining notes are on the crystal's structure and ground state.", "In our tests on five chlorides and bromides, the gap in r²SCAN with a U was up to 1.5 eV too narrow. We have tested no fluoride, whose gap may be several eV too narrow.", "r²SCAN+U can choose the wrong magnetic order, or give one to a crystal that really has none.", "With a U, an order of the d orbitals can distort a crystal far more than it really does."], "structure": {"cell": {"a": 4.181, "b": 23.121, "c": 4.182}, "sites": [["K", "2a", 0, 0, 0], ["K", "4d", 0, 0.1672, 0.0059], ["Co", "4d", 0, 0.4131, 0.0049], ["Cl", "4d", 0, 0.3087, 0.0042], ["F", "2b", 0, 0.5, 0.0097], ["F", "4d", 0, 0.0841, 0.5042], ["F", "4d", 0, 0.4159, 0.505]], "relaxed_in": "r²SCAN+U (U = 2.3 eV on Co)", "starting_structure": "a calculated one from the Alexandria database"}, "values": {"is_altermagnet": false, "largest_spin_moment_within_a_sphere_μB": 2.61, "best_other_order_less_best_altermagnet_meV_per_magnetic_atom": -27}, "ground_state": {"method": "r²SCAN+U", "program": "dft", "energy_above_hull_meV_per_atom": 8, "magnetic_order": "antiferromagnetic"}, "notes_on_the_results": {"notes": ["In the calculated order, spins are opposed in all of the Co–Co pairs at 4.02 Å and in all at 4.18 Å. The real crystal's pattern can be another.", "It isn't an altermagnet, since a translation takes one spin's atoms to the other's, which makes the two spins' bands the same at every k-point. Of the orders that were searched, the best altermagnet lies 27 meV per Co higher. That compares the best order of each sort on the structure and k-points of the search's rougher runs, and so leaves out what each gains by relaxing.", "The remaining notes are on the crystal's structure and ground state.", "The crystal's structure is within 0.1 Å of space group I4/mmm.", "The crystal's relaxation began in space group I4/mmm with 12 atoms in the primitive cell, and didn't keep that symmetry."]}}